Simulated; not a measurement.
{"formula": "Rb2Zn2OS2", "space_group": "C2/m", "property": "refractive index and optical absorption", "method": {"name": "r²SCAN by independent particles, moved to HSE06's gap, without excitons, local fields, phonons or spin–orbit coupling", "program": "dft", "known_error": "In our tests on 54 crystals with direct gaps over 1.2 eV, it missed the refractive index measured below the gap by 3% on average, while Abbe numbers were about a quarter too high, and absorption near the edge was often only half the measured."}, "notes": ["The onsets share the error of HSE06's gap. In our tests on 150 semiconductors to which it gave 1 to 4 eV, HSE06 missed the measured gap by 0.3 eV on average, and was up to about 1 eV too narrow in ionic ones.", "The remaining notes are on the crystal's structure and ground state.", "The gap in r²SCAN is typically 20 to 30% too narrow, by our tests."], "structure": {"cell": {"a": 12.034, "b": 3.921, "c": 7.642, "beta": 121.25}, "sites": [["Rb", "4i", 0.445, 0, 0.685], ["Zn", "4i", 0.1746, 0, 0.0655], ["O", "2a", 0, 0, 0], ["S", "4i", 0.2017, 0, 0.767]], "relaxed_in": "r²SCAN", "starting_structure": "a calculated one from the Alexandria database"}, "values": {"refractive_index_at_long_wavelengths": 2.0, "electronic_permittivity": 3.99, "refractive_index_at_589_nm": 2.06, "refractive_index_at_589_nm_by_polarisation": {"at 43° from a": 2.01, "at 11° from c": 2.05, "along b": 2.13}, "birefringence_at_long_wavelengths": 0.1, "birefringence_at_589_nm": 0.122, "abbe_number": 21, "onset_of_direct_absorption_at_1_per_μm_eV": 3.66, "onset_above_band_gap_eV": 0.08, "onset_of_direct_absorption_at_10_per_μm_eV": 4.52, "direct_absorption_at_589_nm_per_μm": 0, "efficiency_of_an_ideal_solar_cell_0.5_μm_thick_by_direct_absorption_percent": 0.7}, "ground_state": {"method": "r²SCAN", "program": "dft", "energy_above_hull_meV_per_atom": 27, "magnetic_order": "none"}, "notes_on_the_results": {"notes": ["Every transition is moved up by 0.69 eV, which makes the least direct gap 3.58 eV, as in HSE06. That is also its band gap.", "The transition across r²SCAN's least direct gap, at Γ, is allowed: its Kane energy 2|p|²/m is 2.42 eV, as a mean over polarisations.", "Some polarisation reaches 1 per μm at 3.59 eV, and at 3.87 eV all of them do, a spread of 0.28 eV. The first polarisation lies along b and the last at 19° from a, 90° apart.", "Up to 11 eV, the mean ε₂, smoothed by 0.1 eV, has peaks of 5.1 at 6.3 eV and 5.9 at 7.6 eV."]}, "run_times": {"this_property": ["HSE06 single point with band energies (7 atoms, 72 k-points, bands at 3 k-points): 9 s on 16 vCPUs (Intel Xeon).", "r²SCAN single point with independent-particle optics (7 atoms, 108 k-points, 60 bands, k·p interpolation between the k-points): 20 s on 4 vCPUs (AMD EPYC).", "r²SCAN single point with independent-particle optics (7 atoms, 108 k-points, 1 k-point for the optics, 14 empty bands): 8 s on 4 vCPUs (AMD EPYC).", "Together these used 4.3 vCPU-minutes."]}}